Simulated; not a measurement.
{"material": "amorphous SiO₂/largely crystalline HfO₂ with an oxide layer of 75% Ga and 25% Sc", "family": "dipole layers between amorphous silica and largely crystalline hafnia", "design": {"dopant": "Sc", "codopant": "Ga", "share": 75}, "added_cations_1e14_per_cm2": {"Ga": 5.44, "Sc": 1.81}, "method": "Learned potentials made this structure. NEP89 quenched the two films, and PET-MAD relaxed them, and then, with every mass set to 25 u, melted the middle of the stack at 5000 K, held it at 3200 K for 4.5 ps, cooled it to 1400 K in 9 ps and then to 100 K, and relaxed it. r²SCAN at 500 eV (PAW, Γ point, dipole correction) then relaxed it for up to 12 steps, towards 0.12 eV/Å. Atoms tagged 0 stayed where the potentials put them, and those tagged 2 moved as one body. The undoped stacks' and crystalline oxides' values were calculated beforehand in the DFT code, with the same PAW files. A threshold shift is the vacuum step of a blank, which is the same stack with a layer of HfO₂, less this stack's.", "check_against_measurements": "This method missed its check: for six elements, differences between mean shifts were 0.32 V off, where 0.25 was allowed and predicting no change gives 0.44. That supports a large change's direction, and not its size. The other quantities are unchecked. No measured shift was compared for Ga. Measured with Sc alone, in other stacks: −0.05 V for a whole film of its oxide, with fixed charge taken out (Adachi et al., ECS Transactions 11(4), 157, 2007).", "limits": "There is no silicon channel, gate metal or fixed charge, and the layer was put at the interface by hand. The potentials have no explicit long-range electrostatics. PET-MAD's energies favour large dipoles more than r²SCAN's do, so it probably exaggerates differences between layers. The slab's free faces can set its gap. The melt's height is fixed by an assumed volume for each oxide, which the added thickness mostly repeats.", "note": "This is one small glass. Its step scatters from glass to glass by 0.6 to 1.2 V, depending on the layer, so only the mean of many is a prediction. A state's shares are as the DFT code divides it among the atoms, and another division would give other shares.", "zero_of_the_shifts": "The blank only adds HfO₂ to HfO₂, which should shift nothing, yet its vacuum step lies 0.26 ± 0.05 V from that of the stack with no layer, for an unknown cause. So the zero of these shifts is unsure by about that much, and those from the blank were mostly more negative than the measured ones.", "threshold_shift_of_all_cells_V": {"mean": 0.043, "standard_error": 0.068, "cells": 127, "mean_from_the_stack_with_no_layer": 0.308}, "r2SCAN": {"vacuum_step_hafnia_less_silica_eV": -0.434, "slab_gap_eV": 3.468, "highest_filled_state_shares": {"Si": 0.0, "O": 0.95, "Hf": 0.05, "Ga": 0.0, "Sc": 0.0}, "lowest_empty_state_shares": {"Si": 0.02, "O": 0.34, "Hf": 0.06, "Ga": 0.07, "Sc": 0.51}, "threshold_shift_V": -1.482, "largest_force_left_eV_per_angstrom": 0.116, "dopants": {"Ga": {"effective_coordination_number": 4.57, "oxygen_bond_angstrom": 1.915, "share_of_its_oxygens_on_Si": 0.39, "share_of_its_oxygens_on_Hf": 0.74}, "Sc": {"effective_coordination_number": 4.14, "oxygen_bond_angstrom": 2.032, "share_of_its_oxygens_on_Si": 0.33, "share_of_its_oxygens_on_Hf": 0.67}}, "Si_O_Si_bridges": 40, "oxygens_on_one_Si": 16, "O_O_bonds": 0}, "structure_from_the_learned_potentials": {"cell_angstrom": [10.5, 10.5, 29.0], "elements": "Si Si O O Si O Si O O O O O Si O O O Si O O O O Si O O Si O O O O O Si O O O O O O Si O O Si O O O Si O O O O O O Si O Si O O O Si O Si Si O Si Si Si Si Si O Si O Si O O O O Hf O Hf O O Hf O O Hf Hf Hf O Hf Hf O Hf O O O O O O O O Hf Hf O O O Hf Hf O Hf O O O O O Hf O O Hf Hf O O O Hf O O O O O Hf O O O Hf Hf O O O O Hf Hf Hf O O O O O O Ga Ga O Ga Sc O Ga O O O O O O Ga O Sc Ga O", "tags": "11101100101010010100111100111001100011101110011100100000011110100000011022212222111112112111122221212221221222112112221111211121112221221121212111111111111111111111", "positions_angstrom": [[5.328, 8.035, 13.757], [0.509, 3.407, 11.783], [5.976, 6.649, 10.289], [8.092, 8.083, 7.939], [0.036, 2.033, 9.0], [4.931, 8.223, 12.21], [3.524, 4.917, 7.964], [3.116, 3.634, 7.02], [1.47, 9.464, 10.153], [4.098, 6.416, 5.472], [5.358, 1.424, 12.486], [0.769, 2.7, 6.043], [10.359, 9.612, 9.907], [2.774, 8.664, 6.442], [2.64, 6.227, 7.605], [7.899, 1.548, 9.733], [5.498, 5.743, 6.105], [10.458, 2.493, 10.568], [1.29, 6.825, 5.517], [4.812, 10.078, 6.036], [3.727, 8.034, 9.906], [3.123, 4.678, 11.055], [3.909, 3.591, 12.022], [3.791, 10.432, 10.993], [6.309, 0.128, 6.231], [5.06, 5.32, 7.611], [1.961, 9.769, 16.55], [1.525, 4.541, 11.237], [3.47, 4.482, 9.506], [6.863, 2.955, 7.674], [2.055, 2.389, 6.999], [5.359, 1.732, 9.805], [10.229, 9.29, 18.044], [10.346, 6.828, 7.858], [1.585, 2.335, 8.558], [8.13, 5.674, 8.952], [8.454, 9.717, 14.303], [8.02, 0.524, 11.002], [6.588, 10.211, 10.96], [6.619, 6.899, 6.048], [8.289, 0.774, 13.976], [10.286, 0.398, 8.843], [3.689, 6.078, 11.573], [3.594, 10.123, 8.472], [2.75, 7.057, 6.211], [9.814, 3.964, 12.72], [6.675, 4.134, 10.661], [5.529, 9.433, 14.489], [6.418, 1.572, 5.471], [9.166, 7.465, 5.617], [9.397, 10.198, 11.092], [3.431, 10.082, 6.865], [10.021, 4.987, 6.106], [7.791, 7.989, 6.331], [2.642, 0.963, 6.501], [6.151, 4.342, 5.497], [6.517, 0.387, 7.816], [1.039, 8.699, 17.335], [9.713, 8.109, 9.831], [3.07, 9.509, 9.867], [5.229, 0.643, 11.061], [9.66, 3.036, 8.026], [7.247, 5.612, 10.372], [9.029, 7.041, 8.778], [10.364, 6.546, 6.247], [6.956, 3.012, 6.041], [6.589, 1.735, 8.701], [8.534, 3.008, 5.644], [9.867, 3.431, 6.452], [1.368, 2.569, 12.944], [4.637, 7.24, 10.969], [7.341, 9.453, 5.778], [5.998, 7.397, 23.522], [8.39, 9.146, 21.515], [3.19, 0.396, 23.47], [5.525, 3.774, 18.248], [5.669, 2.147, 21.712], [9.807, 0.393, 22.001], [5.997, 0.398, 23.523], [3.14, 9.148, 21.513], [8.111, 7.926, 15.14], [9.593, 3.835, 19.911], [4.358, 3.834, 19.888], [2.663, 2.672, 19.502], [8.367, 2.32, 19.402], [7.141, 9.146, 23.1], [7.267, 9.546, 17.986], [8.756, 9.033, 19.316], [4.556, 7.397, 21.996], [4.46, 6.911, 14.529], [0.187, 5.804, 16.02], [2.015, 1.14, 18.491], [8.042, 1.307, 12.443], [5.669, 5.646, 21.71], [3.14, 2.148, 21.514], [0.748, 0.394, 23.526], [3.14, 5.65, 21.514], [3.489, 1.34, 14.455], [8.438, 3.898, 23.475], [8.74, 5.695, 19.358], [1.893, 5.644, 23.101], [5.997, 3.898, 23.524], [0.418, 9.146, 21.713], [6.782, 6.881, 16.302], [7.143, 5.646, 23.101], [1.893, 2.145, 23.101], [6.909, 4.516, 13.675], [7.142, 2.146, 23.101], [0.748, 3.895, 23.529], [3.188, 3.897, 23.469], [6.821, 7.285, 13.788], [4.575, 8.916, 17.915], [8.39, 2.148, 21.516], [5.634, 0.117, 18.17], [9.816, 7.371, 19.942], [3.19, 7.397, 23.472], [9.805, 7.394, 22.001], [4.557, 3.898, 21.997], [4.354, 0.191, 19.803], [7.212, 4.321, 19.096], [7.405, 7.269, 19.227], [2.889, 5.934, 18.97], [0.418, 5.645, 21.714], [6.394, 1.926, 18.739], [1.381, 4.713, 14.715], [9.493, 5.696, 17.555], [0.417, 2.145, 21.716], [2.694, 1.075, 16.618], [1.539, 2.523, 15.847], [9.164, 0.48, 19.886], [0.749, 7.395, 23.526], [1.894, 9.144, 23.1], [9.806, 3.894, 22.002], [8.877, 2.163, 17.502], [8.439, 7.397, 23.475], [8.439, 0.395, 23.473], [2.0, 5.569, 17.109], [8.089, 2.867, 15.948], [4.557, 0.398, 21.998], [5.728, 5.476, 15.102], [5.668, 9.148, 21.71], [9.431, 1.712, 14.635], [8.39, 5.649, 21.516], [4.795, 0.806, 16.527], [0.403, 7.759, 16.156], [4.646, 5.642, 17.804], [3.134, 2.905, 13.604], [5.197, 0.7, 14.635], [9.277, 6.531, 14.407], [3.441, 8.998, 19.486], [6.012, 3.32, 12.233], [6.972, 1.414, 14.801], [0.298, 3.112, 14.527], [3.562, 3.04, 17.536], [4.274, 7.317, 19.861], [2.029, 7.959, 18.545], [8.269, 6.081, 11.524], [9.427, 4.156, 15.372], [4.074, 4.11, 14.824], [8.61, 5.332, 13.126], [6.415, 3.937, 16.366], [5.806, 7.367, 18.128], [2.662, 4.137, 16.12], [1.767, 4.366, 19.448]]}, "structure_after_r2SCAN": {"cell_angstrom": [10.5, 10.5, 29.0], "elements": "Si Si O O Si O Si O O O O O Si O O O Si O O O O Si O O Si O O O O O Si O O O O O O Si O O Si O O O Si O O O O O O Si O Si O O O Si O Si Si O Si Si Si Si Si O Si O Si O O O O Hf O Hf O O Hf O O Hf Hf Hf O Hf Hf O Hf O O O O O O O O Hf Hf O O O Hf Hf O Hf O O O O O Hf O O Hf Hf O O O Hf O O O O O Hf O O O Hf Hf O O O O Hf Hf Hf O O O O O O Ga Ga O Ga Sc O Ga O O O O O O Ga O Sc Ga O", "tags": "11101100101010010100111100111001100011101110011100100000011110100000011022212222111112112111122221212221221222112112221111211121112221221121212111111111111111111111", "positions_angstrom": [[5.199, 8.143, 13.703], [0.4, 3.51, 11.738], [5.906, 6.672, 10.178], [8.092, 8.083, 7.939], [0.032, 2.039, 9.0], [4.921, 8.261, 12.122], [3.524, 4.917, 7.964], [3.116, 3.634, 7.02], [1.429, 9.496, 10.142], [4.098, 6.416, 5.472], [5.272, 1.459, 12.452], [0.769, 2.7, 6.043], [10.318, 9.633, 9.913], [2.774, 8.664, 6.442], [2.64, 6.227, 7.605], [7.88, 1.563, 9.737], [5.498, 5.743, 6.105], [10.426, 2.526, 10.548], [1.29, 6.825, 5.517], [4.812, 10.078, 6.036], [3.638, 8.029, 9.878], [3.049, 4.716, 11.034], [3.791, 3.604, 11.992], [3.744, 10.448, 10.974], [6.309, 0.128, 6.231], [5.06, 5.32, 7.611], [1.489, 9.897, 16.35], [1.442, 4.631, 11.191], [3.431, 4.492, 9.498], [6.863, 2.955, 7.674], [2.055, 2.389, 6.999], [5.331, 1.744, 9.773], [9.816, 9.558, 17.978], [10.346, 6.828, 7.858], [1.585, 2.335, 8.558], [8.13, 5.674, 8.952], [8.246, 9.81, 14.364], [7.968, 0.541, 11.01], [6.538, 10.235, 10.944], [6.619, 6.899, 6.048], [8.107, 0.862, 14.001], [10.253, 0.414, 8.838], [3.68, 6.088, 11.557], [3.594, 10.123, 8.472], [2.75, 7.057, 6.211], [9.659, 4.056, 12.616], [6.6, 4.167, 10.63], [5.323, 9.556, 14.406], [6.418, 1.572, 5.471], [9.166, 7.465, 5.617], [9.346, 10.215, 11.09], [3.431, 10.082, 6.865], [10.021, 4.987, 6.106], [7.791, 7.989, 6.331], [2.642, 0.963, 6.501], [6.151, 4.342, 5.497], [6.517, 0.387, 7.816], [0.592, 8.9, 17.268], [9.701, 8.121, 9.826], [3.025, 9.519, 9.858], [5.178, 0.663, 11.037], [9.66, 3.036, 8.026], [7.178, 5.643, 10.337], [9.029, 7.041, 8.778], [10.364, 6.546, 6.247], [6.956, 3.012, 6.041], [6.589, 1.735, 8.701], [8.534, 3.008, 5.644], [9.867, 3.431, 6.452], [1.214, 2.698, 12.927], [4.596, 7.257, 10.915], [7.341, 9.453, 5.778], [5.581, 7.612, 23.441], [7.974, 9.361, 21.434], [2.774, 0.611, 23.389], [5.178, 3.968, 18.162], [5.252, 2.362, 21.63], [9.391, 0.608, 21.919], [5.581, 0.612, 23.442], [2.724, 9.363, 21.432], [8.004, 8.028, 15.238], [9.195, 4.058, 19.838], [3.943, 4.107, 19.783], [2.343, 2.784, 19.385], [7.968, 2.545, 19.34], [6.725, 9.361, 23.019], [6.87, 9.714, 17.911], [8.353, 9.248, 19.257], [4.139, 7.612, 21.915], [4.252, 7.055, 14.437], [-0.128, 5.917, 16.009], [1.78, 1.193, 18.363], [7.96, 1.337, 12.438], [5.252, 5.861, 21.629], [2.723, 2.363, 21.432], [0.332, 0.608, 23.445], [2.723, 5.865, 21.432], [3.266, 1.423, 14.335], [8.022, 4.113, 23.393], [8.332, 5.898, 19.287], [1.477, 5.859, 23.02], [5.581, 4.113, 23.443], [0.002, 9.36, 21.632], [6.529, 7.03, 16.302], [6.726, 5.861, 23.02], [1.477, 2.359, 23.02], [6.72, 4.59, 13.642], [6.726, 2.361, 23.02], [0.331, 4.11, 23.448], [2.772, 4.111, 23.388], [6.663, 7.365, 13.849], [4.157, 9.143, 17.843], [7.973, 2.363, 21.435], [5.266, 0.306, 18.116], [9.411, 7.578, 19.843], [2.773, 7.612, 23.391], [9.389, 7.609, 21.92], [4.14, 4.113, 21.915], [3.983, 0.408, 19.747], [6.806, 4.524, 19.087], [6.993, 7.472, 19.169], [2.569, 6.03, 18.965], [0.001, 5.86, 21.633], [6.015, 2.12, 18.671], [1.095, 4.867, 14.69], [9.072, 5.783, 17.456], [0.001, 2.36, 21.635], [2.384, 1.138, 16.475], [1.288, 2.642, 15.762], [8.752, 0.696, 19.81], [0.333, 7.609, 23.444], [1.478, 9.358, 23.019], [9.389, 4.109, 21.92], [8.543, 2.426, 17.448], [8.022, 7.612, 23.394], [8.023, 0.61, 23.392], [1.669, 5.724, 17.081], [7.797, 3.049, 15.857], [4.141, 0.613, 21.917], [5.535, 5.656, 15.035], [5.252, 9.362, 21.629], [9.224, 1.833, 14.641], [7.973, 5.864, 21.435], [4.505, 0.951, 16.427], [-0.203, 7.924, 16.164], [4.302, 5.834, 17.734], [2.96, 3.035, 13.59], [4.972, 0.805, 14.548], [9.084, 6.649, 14.356], [3.002, 9.219, 19.384], [5.9, 3.366, 12.198], [6.758, 1.53, 14.752], [0.061, 3.242, 14.45], [3.256, 3.185, 17.448], [3.847, 7.527, 19.776], [1.604, 8.174, 18.436], [8.128, 6.16, 11.521], [9.146, 4.312, 15.216], [3.816, 4.271, 14.784], [8.454, 5.406, 13.132], [6.147, 4.123, 16.319], [5.419, 7.585, 18.04], [2.378, 4.303, 16.063], [1.398, 4.442, 19.356]]}, "run_times": ["melt and quench of 2 cells with the learned potential PET-MAD, 64 runs (164 atoms): 2,055 to 5,384 s each on 4 vCPUs (AMD EPYC, Intel Xeon).", "r²SCAN relaxation, 128 runs (164 atoms): 103 to 858 s each on 16 vCPUs (AMD EPYC, Intel Xeon).", "HSE06 single point, 4 runs (164 atoms): 388 to 704 s each on 16 vCPUs (AMD EPYC, Intel Xeon)."]}